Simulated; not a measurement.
{"material": "amorphous Hf₀.₈Ta₀.₂O₁.₂₈N₀.₅₅ on 4H-SiC", "family": "amorphous insulators on GaN and silicon carbide", "design": {"channel": "4H-SiC", "host": "Hf", "guest": "Ta", "share": 0.2, "nitrogen": 0.3}, "what": "one cell of amorphous Hf₀.₈Ta₀.₂O₁.₂₈N₀.₅₅", "formula": "Hf28Ta7N19O45", "method": "Quenched from the melt with the learned potential PET-MAD, which also gave the vibrations, and relaxed with its cell in r²SCAN (our DFT code). The gap with vibrations is from one snapshot, so its difference from the gap at rest is noisy. A gap is at Γ. It passes over one filled level for every 20 anions, and up to as many empty ones that are spread over fewer than ten atoms. The optical permittivity is from r²SCAN in VASP.", "check_against_measurements": {"summary": "Barriers for holes were compared with 18 photoemission values from three groups, mostly of simple oxides on GaN. A change of insulator within one group's values was 0.63 eV off, against 1.03 eV for predicting no change, but among the metal oxides alone it was hardly better than predicting no change. Barriers for electrons failed the same check (1.6 eV off, no better than no change), and oxynitrides, the interface's own dipole and the other properties are unchecked.", "properties": {"barrier for holes": {"bar": "missed, with an error in a change of 0.63 eV, where 0.5 was allowed and predicting no change gives 1.03", "least_change_taken_as_resolved": "0.65 eV"}}, "failed": {"barrier for electrons": "an error in a change of 1.63 eV, against a bar of 0.50 and 1.60 for predicting no change"}}, "known_limit": "Against 12 measured cases on GaN and SiC, ten of this method's conduction edges were within about 0.8 eV, as often high as low. MgO's was about 3 eV too low, and that of an oxide of Al and Ti 1.5 eV too high. So a change in the barrier for electrons between insulators was no better than predicting none.", "caveats": ["By our own rule, a cell is partly crystallised if its cations' strongest Bragg peak is over half a perfect crystal's. Glassy ones have 0.15 to 0.4 of it, and some lie between.", "The hybrid's gaps of these glasses can miss those of real films by about 2 eV either way. Silica's is 9.9 eV against a measured 8.9 (Afanas'ev and Stesmans, 2000), and MgO's barriers on GaN are 2.3 eV for holes and 0.1 for electrons, against a measured 1.2 and 2.8 (Supardan and colleagues, 2019)."], "quench_ps": 13.8, "partly_crystallised": false, "density_g_cm3": 9.369, "optical_permittivity_zz": 5.192, "gap_ev": {"r2scan": 3.002, "hse06": 3.838, "dielectric_dependent_pbe0": 4.136, "dielectric_dependent_pbe0_with_vibrations": 3.857}, "cations": {"Hf": {"anions_around": 6.286, "median_bond_angstrom": 2.144}, "Ta": {"anions_around": 5.857, "median_bond_angstrom": 2.021}}, "largest_force_left_ev_angstrom": 0.04, "structure_from_learned_potential": {"lattice_angstrom": [[10.86, 0.0, 0.0], [0.0, 10.86, 0.0], [0.0, 0.0, 10.86]], "sites_fractional": [["Hf", 0.0269, 0.806, 0.1641], ["Hf", 0.2897, 0.4915, 0.4847], ["Hf", 0.8845, 0.318, 0.9686], ["Ta", 0.6473, 0.0843, 0.9398], ["Hf", 0.5804, 0.4398, 0.284], ["O", 0.0934, 0.5358, 0.815], ["O", 0.448, 0.3465, 0.1844], ["Hf", 0.5897, 0.7977, 0.1289], ["O", 0.5884, 0.341, 0.6595], ["O", 0.7752, 0.4644, 0.9335], ["O", 0.188, 0.688, 0.1216], ["N", 0.6448, 0.7066, 0.5242], ["O", 0.0969, 0.8722, 0.3594], ["Hf", 0.3623, 0.2933, 0.0294], ["O", 0.1132, 0.4713, 0.5643], ["N", 0.69, 0.9405, 0.038], ["O", 0.9974, 0.4573, 0.0524], ["O", 0.831, 0.3499, 0.1635], ["Ta", 0.8701, 0.2717, 0.3209], ["N", 0.2508, 0.0959, 0.4001], ["Ta", 0.2238, 0.1169, 0.5667], ["O", 0.3283, 0.3049, 0.532], ["Hf", 0.8354, 0.0351, 0.1579], ["O", 0.6443, 0.4803, 0.1195], ["Hf", 0.4142, 0.3243, 0.7285], ["N", 0.8877, 0.6487, 0.5016], ["Hf", 0.7782, 0.7339, 0.3701], ["Hf", 0.9325, 0.147, 0.688], ["O", 0.2592, 0.291, 0.8414], ["O", 0.1244, 0.7405, 0.6374], ["O", 0.2417, 0.3851, 0.3235], ["O", 0.7367, 0.4012, 0.3969], ["O", 0.4771, 0.3873, 0.8999], ["O", 0.4566, 0.0871, 0.2654], ["N", 0.9604, 0.9428, 0.0378], ["Hf", 0.4969, 0.7151, 0.4112], ["Hf", 0.5967, 0.0449, 0.3714], ["O", 0.3956, 0.785, 0.8026], ["N", 0.5376, 0.279, 0.4019], ["N", 0.2502, 0.1718, 0.1394], ["Hf", 0.1282, 0.3763, 0.7318], ["O", 0.5112, 0.1675, 0.9978], ["O", 0.098, 0.2325, 0.6174], ["O", 0.0393, 0.0228, 0.5758], ["Hf", 0.954, 0.9855, 0.4083], ["Hf", 0.8329, 0.5514, 0.1041], ["Hf", 0.83, 0.7555, 0.6386], ["O", 0.3581, 0.8439, 0.3627], ["Hf", 0.1066, 0.8916, 0.7606], ["N", 0.2668, 0.9797, 0.8877], ["N", 0.9722, 0.1266, 0.2787], ["Hf", 0.8383, 0.8201, 0.9398], ["O", 0.297, 0.5968, 0.9249], ["O", 0.8466, 0.2244, 0.5222], ["O", 0.543, 0.0202, 0.8097], ["N", 0.766, 0.0939, 0.7779], ["O", 0.6345, 0.6496, 0.2723], ["Hf", 0.2222, 0.7944, 0.4854], ["Hf", 0.3041, 0.9854, 0.2429], ["O", 0.604, 0.8645, 0.3161], ["N", 0.8069, 0.9196, 0.5436], ["N", 0.6964, 0.8179, 0.7653], ["O", 0.3088, 0.4721, 0.6891], ["N", 0.2535, 0.9422, 0.625], ["O", 0.4857, 0.68, 0.0288], ["Hf", 0.0143, 0.5449, 0.4187], ["Ta", 0.6645, 0.2817, 0.5189], ["Hf", 0.1211, 0.0587, 0.0013], ["O", 0.5803, 0.5764, 0.7742], ["O", 0.0413, 0.0616, 0.8211], ["N", 0.0035, 0.3834, 0.3275], ["O", 0.4227, 0.8857, 0.1199], ["O", 0.5117, 0.9096, 0.6139], ["N", 0.3675, 0.6771, 0.5644], ["N", 0.9568, 0.6885, 0.0236], ["O", 0.6248, 0.107, 0.5479], ["O", 0.7828, 0.171, 0.017], ["N", 0.7317, 0.1283, 0.2935], ["Hf", 0.2527, 0.65, 0.7478], ["Hf", 0.3146, 0.7836, 0.9942], ["Hf", 0.3626, 0.2467, 0.3355], ["Ta", 0.1202, 0.5878, 0.9894], ["N", 0.8661, 0.8765, 0.2694], ["O", 0.178, 0.6287, 0.3971], ["O", 0.0325, 0.2205, 0.0345], ["O", 0.3708, 0.1409, 0.683], ["N", 0.1553, 0.7615, 0.8841], ["O", 0.2201, 0.4217, 0.0629], ["Hf", 0.5426, 0.7241, 0.6816], ["Hf", 0.5854, 0.5334, 0.9476], ["O", 0.181, 0.9179, 0.1193], ["Hf", 0.118, 0.3208, 0.1791], ["O", 0.9343, 0.8184, 0.7795], ["Ta", 0.6779, 0.9761, 0.6714], ["Ta", 0.3792, 0.97, 0.7538], ["O", 0.447, 0.5358, 0.3741], ["O", 0.9571, 0.3055, 0.7925], ["O", 0.9085, 0.6282, 0.2617], ["O", 0.7199, 0.6927, 0.0263]]}, "structure_after_r2scan": {"lattice_angstrom": [[10.981, 0.052, -0.022], [0.052, 10.894, 0.207], [-0.022, 0.207, 10.746]], "sites_fractional": [["Hf", 0.0347, 0.8118, 0.1643], ["Hf", 0.2855, 0.4904, 0.4799], ["Hf", 0.8812, 0.3188, 0.9653], ["Ta", 0.644, 0.0888, 0.9383], ["Hf", 0.5731, 0.445, 0.2824], ["O", 0.1013, 0.5304, 0.8199], ["O", 0.444, 0.3545, 0.1784], ["Hf", 0.5899, 0.7991, 0.1258], ["O", 0.5795, 0.3429, 0.6582], ["O", 0.7703, 0.464, 0.9309], ["O", 0.1913, 0.6841, 0.1261], ["N", 0.6494, 0.7064, 0.5235], ["O", 0.1037, 0.8771, 0.3554], ["Hf", 0.3552, 0.297, 0.0268], ["O", 0.1063, 0.4681, 0.565], ["N", 0.695, 0.9446, 0.0406], ["O", 0.993, 0.4559, 0.046], ["O", 0.8343, 0.3446, 0.1614], ["Ta", 0.8695, 0.2728, 0.3257], ["N", 0.2573, 0.0963, 0.3992], ["Ta", 0.2249, 0.1178, 0.5648], ["O", 0.3235, 0.3007, 0.5329], ["Hf", 0.8343, 0.0386, 0.1565], ["O", 0.6493, 0.4829, 0.1217], ["Hf", 0.4091, 0.3188, 0.7274], ["N", 0.9005, 0.671, 0.4971], ["Hf", 0.7765, 0.7284, 0.3633], ["Hf", 0.9323, 0.1449, 0.6838], ["O", 0.2562, 0.2852, 0.8442], ["O", 0.1332, 0.74, 0.6414], ["O", 0.239, 0.3843, 0.3229], ["O", 0.7313, 0.4035, 0.394], ["O", 0.4694, 0.3924, 0.896], ["O", 0.4611, 0.0886, 0.2654], ["N", 0.9644, 0.946, 0.0391], ["Hf", 0.4967, 0.7147, 0.4119], ["Hf", 0.6001, 0.0419, 0.3728], ["O", 0.397, 0.7811, 0.7991], ["N", 0.5346, 0.2835, 0.3997], ["N", 0.251, 0.1714, 0.1412], ["Hf", 0.1221, 0.3737, 0.7332], ["O", 0.5044, 0.1716, 0.986], ["O", 0.0981, 0.2296, 0.6204], ["O", 0.0434, 0.0245, 0.5718], ["Hf", 0.9568, 0.9815, 0.4081], ["Hf", 0.8339, 0.5494, 0.0984], ["Hf", 0.8327, 0.7629, 0.6393], ["O", 0.3622, 0.8459, 0.3635], ["Hf", 0.1113, 0.888, 0.7617], ["N", 0.2642, 0.9733, 0.8856], ["N", 0.9746, 0.1299, 0.2808], ["Hf", 0.841, 0.8239, 0.9417], ["O", 0.3026, 0.5934, 0.931], ["O", 0.8423, 0.2295, 0.5234], ["O", 0.5444, 0.005, 0.8188], ["N", 0.7592, 0.1009, 0.779], ["O", 0.6197, 0.6511, 0.2717], ["Hf", 0.2258, 0.7958, 0.4858], ["Hf", 0.3098, 0.99, 0.2377], ["O", 0.6104, 0.8657, 0.3141], ["N", 0.8105, 0.9347, 0.5549], ["N", 0.7008, 0.8161, 0.7677], ["O", 0.3047, 0.4672, 0.6849], ["N", 0.2566, 0.9414, 0.6244], ["O", 0.4893, 0.6818, 0.0262], ["Hf", 0.0107, 0.5464, 0.4196], ["Ta", 0.6589, 0.2845, 0.52], ["Hf", 0.1196, 0.0595, 0.9968], ["O", 0.5881, 0.5783, 0.7768], ["O", 0.0394, 0.0566, 0.8188], ["N", 0.002, 0.3812, 0.3309], ["O", 0.4251, 0.886, 0.1167], ["O", 0.5178, 0.9132, 0.6118], ["N", 0.369, 0.6763, 0.5647], ["N", 0.9613, 0.6909, 0.0314], ["O", 0.6248, 0.1108, 0.5466], ["O", 0.777, 0.1744, 0.016], ["N", 0.7365, 0.1228, 0.2958], ["Hf", 0.261, 0.6445, 0.7503], ["Hf", 0.3153, 0.7778, 0.9989], ["Hf", 0.3633, 0.2481, 0.3325], ["Ta", 0.1213, 0.5867, 0.993], ["N", 0.8723, 0.8734, 0.2699], ["O", 0.1721, 0.63, 0.3978], ["O", 0.0307, 0.2187, 0.0317], ["O", 0.372, 0.1369, 0.686], ["N", 0.1586, 0.7539, 0.887], ["O", 0.2117, 0.4192, 0.0637], ["Hf", 0.5497, 0.7275, 0.6837], ["Hf", 0.5785, 0.5288, 0.9498], ["O", 0.1872, 0.9185, 0.1173], ["Hf", 0.1106, 0.3134, 0.1829], ["O", 0.9387, 0.8171, 0.7811], ["Ta", 0.6776, 0.9801, 0.6759], ["Ta", 0.3799, 0.966, 0.7558], ["O", 0.4412, 0.5364, 0.3762], ["O", 0.953, 0.3033, 0.7879], ["O", 0.8842, 0.6077, 0.2681], ["O", 0.7242, 0.6986, 0.0286]]}, "run_times": ["r²SCAN and HSE06 on the channel's crystal in our DFT code (8 atoms): 8 s on 16 vCPUs (Intel Xeon).", "melt, quench and vibrations of the glass with PET-MAD, 6 runs (99 atoms): 2,297 to 2,352 s each on 4 vCPUs (AMD EPYC).", "r²SCAN relaxation of the glass in our DFT code, 6 runs (99 atoms): 277 to 513 s each on 16 vCPUs (Intel Xeon).", "levels of the glass in our DFT code, once with HSE06 and twice with dielectric-dependent PBE0, 6 runs (99 atoms): 551 to 1,464 s each on 16 vCPUs (Intel Xeon).", "melt and quench of the insulator on the channel with PET-MAD, 10 runs (277 atoms): 806 to 3,951 s each on 16 vCPUs (AMD EPYC, Intel Xeon).", "r²SCAN relaxation of the stack in our DFT code, 10 runs (373 atoms): 247 to 814 s each on 16 vCPUs (Intel Xeon)."]}